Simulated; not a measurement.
{"material": "amorphous SiO₂/largely crystalline HfO₂ with an oxide layer of 50% Dy and 50% Lu", "family": "dipole layers between amorphous silica and largely crystalline hafnia", "design": {"dopant": "Lu", "codopant": "Dy", "share": 50}, "added_cations_1e14_per_cm2": {"Dy": 3.63, "Lu": 3.63}, "method": "Learned potentials made this structure. NEP89 quenched the two films, and PET-MAD relaxed them, and then, with every mass set to 25 u, melted the middle of the stack at 5000 K, held it at 3200 K for 4.5 ps, cooled it to 1400 K in 9 ps and then to 100 K, and relaxed it. r²SCAN in our DFT code at 500 eV (PAW, Γ point, dipole correction) then relaxed it for up to 12 steps, towards 0.12 eV/Å. Atoms tagged 0 stayed where the potentials put them, and those tagged 2 moved as one body. The undoped stacks' and crystalline oxides' values were calculated beforehand in our DFT code, with the same PAW files. A threshold shift is the vacuum step of a blank, which is the same stack with a layer of HfO₂, less this stack's. The learned potential is poor for open 4f shells, so it melted Y in place of Dy, and only the DFT relaxation tells the two apart. There Dy is trivalent, with its 4f electrons held in the core, so their levels are left out of the gap.", "check_against_measurements": "This method missed its check: for six elements, differences between mean shifts were 0.32 V off, where 0.25 was allowed and predicting no change gives 0.44. That supports a large change's direction, and not its size. The other quantities are unchecked. Measured with Dy alone, in other stacks: about −0.25 V from a 1 nm cap, of which an unknown share reached the interface (Van Elshocht et al., Journal of Vacuum Science and Technology B 27, 209, 2009). No measured shift was compared for Lu.", "limits": "There is no silicon channel, gate metal or fixed charge, and the layer was put at the interface by hand. The potentials have no explicit long-range electrostatics. PET-MAD's energies favour large dipoles more than r²SCAN's do, so it probably exaggerates differences between layers. The slab's free faces can set its gap. The melt's height is fixed by an assumed volume for each oxide, which the added thickness mostly repeats.", "note": "This is one small glass. Its step scatters from glass to glass by 0.6 to 1.2 V, depending on the layer, so only the mean of many is a prediction. A state's shares are as our DFT code divides it among the atoms, and another division would give other shares.", "caution": "Some of these results are doubtful; see the notes after them.", "zero_of_the_shifts": "The blank only adds HfO₂ to HfO₂, which should shift nothing, yet its vacuum step lies 0.26 ± 0.05 V from that of the stack with no layer, for an unknown cause. So the zero of these shifts is unsure by about that much, and those from the blank were mostly more negative than the measured ones.", "threshold_shift_of_all_cells_V": {"mean": -0.386, "standard_error": 0.072, "cells": 128, "mean_from_the_stack_with_no_layer": -0.121}, "r2SCAN": {"vacuum_step_hafnia_less_silica_eV": -0.456, "slab_gap_eV": 4.003, "highest_filled_state_shares": {"O": 0.95, "Si": 0.0, "Hf": 0.05, "Dy": 0.0, "Lu": 0.0}, "lowest_empty_state_shares": {"O": 0.52, "Si": 0.02, "Hf": 0.37, "Dy": 0.05, "Lu": 0.03}, "threshold_shift_V": -1.472, "largest_force_left_eV_per_angstrom": 0.115, "dopants": {"Dy": {"effective_coordination_number": 5.7, "oxygen_bond_angstrom": 2.306, "share_of_its_oxygens_on_Si": 0.71, "share_of_its_oxygens_on_Hf": 0.57}, "Lu": {"effective_coordination_number": 4.56, "oxygen_bond_angstrom": 2.149, "share_of_its_oxygens_on_Si": 0.53, "share_of_its_oxygens_on_Hf": 0.53}}, "Si_O_Si_bridges": 36, "oxygens_on_one_Si": 24, "O_O_bonds": 0}, "structure_from_the_learned_potentials": {"cell_angstrom": [10.5, 10.5, 29.0], "elements": "O O O O Si O O Si Si Si O O Si O O O O Si Si O O O O O Si Si O Si O O O O O Si Si Si O Si Si Si Si O O O O O O Si O O O O O O O O O O Si Si Si O O Si O O Si O O O Si O O O O O Hf O O Hf O O O O Hf O O O O O O O Hf O Hf O Hf O O Hf O O Hf Hf Hf Hf O Hf Hf O O Hf O O Hf O O O O O O Hf Hf O Hf O O O O O Hf Hf Hf O O Hf O Hf O O Hf O O O O O O O O O O Dy Lu Dy O O Lu Dy Lu O O Lu Dy O", "tags": "10110100000110001001000101100101011111111000110110010101111011101001000121111222212212211111221112221112111221121212212121112112121222221221122211111111111111111111", "positions_angstrom": [[2.003, 6.013, 10.57], [8.428, 9.501, 7.42], [1.146, 2.758, 9.666], [7.543, 9.009, 15.634], [6.46, 1.243, 5.944], [3.854, 9.867, 12.539], [7.334, 5.438, 5.661], [0.918, 10.482, 6.458], [5.293, 10.36, 8.189], [8.407, 6.592, 6.119], [3.147, 2.494, 6.027], [7.266, 5.616, 12.355], [4.762, 8.473, 12.372], [2.041, 4.934, 5.997], [6.105, 4.55, 7.911], [6.341, 0.931, 7.536], [5.317, 10.406, 9.833], [0.314, 2.493, 8.271], [7.405, 8.448, 8.116], [2.163, 9.671, 10.17], [0.814, 1.424, 7.181], [8.409, 8.034, 5.289], [5.873, 8.886, 7.727], [4.897, 7.713, 13.787], [0.693, 5.272, 6.865], [4.018, 7.775, 15.162], [3.937, 9.561, 18.069], [3.574, 0.929, 6.072], [9.287, 2.164, 8.664], [5.111, 2.816, 9.794], [3.861, 0.274, 7.548], [9.175, 7.963, 12.785], [2.281, 0.068, 5.56], [0.846, 9.387, 9.266], [7.633, 0.021, 16.243], [7.129, 4.961, 13.792], [6.245, 8.809, 11.798], [0.671, 6.384, 9.655], [9.215, 1.174, 9.985], [4.126, 4.086, 13.659], [10.315, 8.784, 13.525], [7.872, 6.982, 7.611], [10.147, 10.115, 5.51], [5.003, 0.852, 5.274], [3.979, 7.486, 11.375], [0.286, 7.978, 9.787], [0.218, 3.897, 7.53], [6.56, 10.228, 10.985], [4.61, 5.357, 10.015], [9.927, 5.966, 6.094], [1.153, 6.205, 8.093], [8.39, 0.947, 15.185], [7.592, 0.254, 5.284], [6.127, 0.796, 12.123], [3.555, 4.084, 8.038], [10.333, 0.04, 9.766], [3.509, 5.092, 12.464], [7.845, 0.454, 10.315], [0.841, 2.658, 11.285], [6.264, 4.364, 6.279], [3.549, 5.968, 11.041], [0.003, 10.385, 13.019], [9.856, 5.731, 10.267], [4.898, 4.13, 8.951], [9.769, 2.013, 11.326], [6.743, 2.852, 5.829], [3.355, 4.049, 6.412], [0.779, 3.805, 12.392], [0.94, 9.397, 7.662], [4.732, 4.597, 5.724], [8.635, 9.6, 5.811], [7.545, 8.408, 9.722], [4.597, 9.592, 21.911], [7.588, 5.911, 15.072], [0.413, 10.186, 19.382], [3.324, 4.278, 20.02], [1.386, 4.276, 19.561], [7.366, 0.846, 23.67], [2.068, 9.59, 21.704], [0.826, 2.593, 23.293], [7.365, 7.848, 23.682], [1.047, 1.05, 17.054], [7.365, 4.341, 23.676], [4.922, 4.346, 23.719], [7.546, 6.164, 19.521], [4.922, 7.84, 23.721], [4.601, 2.595, 21.906], [6.602, 8.228, 18.38], [8.66, 0.926, 20.061], [0.312, 2.719, 19.388], [6.08, 0.516, 16.523], [1.29, 8.219, 12.907], [6.071, 2.593, 23.299], [9.844, 9.592, 21.913], [1.854, 10.007, 12.091], [1.579, 8.43, 17.668], [7.409, 2.541, 19.519], [4.924, 0.845, 23.721], [7.317, 6.101, 21.721], [6.069, 9.592, 23.302], [3.305, 6.238, 17.779], [0.49, 5.818, 18.732], [10.092, 1.2, 18.445], [0.82, 6.093, 23.295], [1.933, 2.579, 15.991], [7.709, 9.626, 19.511], [2.062, 3.925, 17.623], [3.482, 7.843, 22.19], [6.065, 6.094, 23.302], [5.646, 5.884, 18.962], [0.273, 5.676, 15.667], [8.73, 7.844, 22.204], [2.351, 1.021, 14.733], [7.315, 9.594, 21.717], [4.552, 7.619, 18.484], [4.6, 6.095, 21.902], [10.178, 4.347, 23.724], [8.113, 3.68, 14.131], [2.119, 7.846, 23.668], [6.259, 0.488, 19.465], [9.846, 6.096, 21.909], [1.429, 6.516, 17.155], [4.716, 0.934, 18.298], [5.634, 2.837, 18.712], [3.486, 4.344, 22.187], [3.337, 0.791, 19.852], [3.392, 7.944, 20.064], [2.072, 2.595, 21.704], [8.474, 10.332, 17.675], [2.119, 4.34, 23.662], [2.258, 9.602, 19.52], [3.487, 0.843, 22.188], [8.733, 4.345, 22.202], [10.179, 0.844, 23.722], [9.848, 2.597, 21.91], [0.824, 9.59, 23.294], [8.532, 7.846, 20.094], [8.736, 0.844, 22.199], [2.119, 0.841, 23.658], [2.666, 6.893, 15.18], [7.134, 7.312, 16.42], [2.069, 6.099, 21.709], [10.176, 7.841, 23.726], [7.321, 2.599, 21.715], [4.37, 2.552, 13.246], [5.111, 7.328, 16.316], [1.98, 1.536, 11.724], [2.875, 4.109, 14.72], [8.222, 4.357, 20.032], [3.636, 9.329, 15.352], [10.462, 8.768, 15.12], [1.36, 5.55, 13.776], [4.214, 4.315, 18.182], [9.046, 4.343, 16.234], [0.088, 2.982, 15.239], [8.539, 2.665, 17.844], [1.572, 9.772, 15.98], [4.324, 1.599, 11.266], [9.441, 1.979, 13.763], [5.539, 4.656, 14.186], [3.888, 2.052, 16.719], [8.352, 6.968, 11.158], [4.523, 0.817, 14.82], [8.233, 6.081, 17.611]]}, "structure_after_r2SCAN": {"cell_angstrom": [10.5, 10.5, 29.0], "elements": "O O O O Si O O Si Si Si O O Si O O O O Si Si O O O O O Si Si O Si O O O O O Si Si Si O Si Si Si Si O O O O O O Si O O O O O O O O O O Si Si Si O O Si O O Si O O O Si O O O O O Hf O O Hf O O O O Hf O O O O O O O Hf O Hf O Hf O O Hf O O Hf Hf Hf Hf O Hf Hf O O Hf O O Hf O O O O O O Hf Hf O Hf O O O O O Hf Hf Hf O O Hf O Hf O O Hf O O O O O O O O O O Dy Lu Dy O O Lu Dy Lu O O Lu Dy O", "tags": "10110100000110001001000101100101011111111000110110010101111011101001000121111222212212211111221112221112111221121212212121112112121222221221122211111111111111111111", "positions_angstrom": [[1.967, 5.936, 10.532], [8.428, 9.501, 7.42], [1.169, 2.77, 9.631], [7.385, 8.728, 15.176], [6.46, 1.243, 5.944], [3.811, 9.793, 12.373], [7.334, 5.438, 5.661], [0.918, 10.482, 6.458], [5.293, 10.36, 8.189], [8.407, 6.592, 6.119], [3.147, 2.494, 6.027], [7.098, 5.397, 12.114], [4.69, 8.426, 12.136], [2.041, 4.934, 5.997], [6.105, 4.55, 7.911], [6.341, 0.931, 7.536], [5.286, 10.419, 9.816], [0.314, 2.493, 8.271], [7.405, 8.448, 8.116], [2.137, 10.071, 10.224], [0.814, 1.424, 7.181], [8.409, 8.034, 5.289], [5.873, 8.886, 7.727], [4.79, 7.439, 13.416], [0.693, 5.272, 6.865], [4.006, 7.607, 14.827], [3.711, 9.298, 17.594], [3.574, 0.929, 6.072], [9.287, 2.164, 8.664], [5.051, 2.77, 9.738], [3.861, 0.274, 7.548], [9.264, 7.576, 12.712], [2.281, 0.068, 5.56], [0.919, 9.503, 9.301], [7.462, -0.287, 15.837], [6.974, 4.726, 13.545], [6.216, 8.863, 11.754], [0.687, 6.444, 9.626], [9.152, 1.151, 9.949], [3.954, 4.006, 13.452], [10.21, 8.644, 13.411], [7.872, 6.982, 7.611], [10.147, 10.115, 5.51], [5.003, 0.852, 5.274], [3.948, 7.542, 11.021], [0.549, 8.045, 9.855], [0.218, 3.897, 7.53], [6.446, 10.34, 11.044], [4.639, 5.349, 9.985], [9.927, 5.966, 6.094], [1.153, 6.205, 8.093], [8.11, 0.691, 14.774], [7.592, 0.254, 5.284], [5.862, 0.854, 12.14], [3.555, 4.084, 8.038], [10.175, -0.036, 9.69], [3.459, 5.173, 12.368], [7.769, 0.527, 10.434], [0.728, 2.775, 11.22], [6.264, 4.364, 6.279], [3.525, 5.985, 10.928], [-0.29, 10.214, 12.817], [9.817, 5.808, 10.115], [4.898, 4.13, 8.951], [9.701, 2.056, 11.239], [6.743, 2.852, 5.829], [3.355, 4.049, 6.412], [0.634, 4.015, 12.19], [0.94, 9.397, 7.662], [4.732, 4.597, 5.724], [8.635, 9.6, 5.811], [7.58, 8.388, 9.699], [4.503, 9.395, 21.465], [7.489, 5.679, 14.784], [0.238, 9.923, 18.95], [3.287, 4.018, 19.593], [1.339, 3.8, 19.196], [7.272, 0.649, 23.224], [1.974, 9.394, 21.258], [0.732, 2.396, 22.847], [7.271, 7.651, 23.236], [1.094, 0.702, 16.647], [7.271, 4.144, 23.231], [4.828, 4.15, 23.273], [7.453, 5.935, 19.12], [4.828, 7.644, 23.276], [4.507, 2.398, 21.46], [6.465, 7.998, 18.008], [8.543, 0.709, 19.595], [0.214, 2.305, 18.928], [5.932, 0.205, 16.14], [1.278, 8.258, 12.898], [5.976, 2.396, 22.853], [9.75, 9.395, 21.468], [1.746, 10.185, 12.321], [1.397, 8.122, 17.432], [7.306, 2.302, 19.057], [4.83, 0.648, 23.276], [7.223, 5.904, 21.275], [5.975, 9.395, 22.856], [3.178, 5.974, 17.408], [0.419, 5.361, 18.426], [9.983, 0.876, 17.896], [0.726, 5.896, 22.849], [1.859, 2.305, 15.581], [7.599, 9.408, 19.11], [2.019, 3.503, 17.248], [3.388, 7.646, 21.744], [5.971, 5.897, 22.856], [5.575, 5.633, 18.479], [0.189, 5.464, 15.359], [8.636, 7.648, 21.758], [2.203, 0.61, 14.164], [7.221, 9.397, 21.271], [4.423, 7.37, 18.083], [4.505, 5.898, 21.456], [10.084, 4.15, 23.278], [7.956, 3.453, 13.868], [2.025, 7.649, 23.222], [6.115, 0.231, 19.014], [9.752, 5.899, 21.463], [1.277, 6.24, 16.914], [4.594, 0.662, 17.82], [5.545, 2.559, 18.177], [3.391, 4.147, 21.741], [3.218, 0.572, 19.392], [3.302, 7.749, 19.649], [1.978, 2.398, 21.258], [8.332, 10.042, 17.234], [2.025, 4.143, 23.216], [2.104, 9.389, 19.114], [3.393, 0.646, 21.742], [8.639, 4.148, 21.756], [10.085, 0.647, 23.276], [9.754, 2.4, 21.464], [0.73, 9.394, 22.848], [8.438, 7.631, 19.661], [8.642, 0.647, 21.753], [2.025, 0.644, 23.212], [2.544, 6.919, 14.961], [7.058, 7.088, 16.105], [1.975, 5.902, 21.263], [10.082, 7.644, 23.28], [7.227, 2.402, 21.27], [4.092, 2.509, 12.912], [5.041, 7.034, 15.954], [1.771, 1.672, 11.782], [2.702, 4.026, 14.494], [8.114, 4.12, 19.586], [3.79, 9.187, 14.979], [10.336, 8.677, 15.004], [1.249, 5.701, 13.478], [4.146, 4.073, 17.739], [8.965, 4.136, 15.91], [-0.058, 2.639, 14.999], [8.439, 2.416, 17.401], [1.709, 9.375, 15.693], [3.994, 1.5, 10.979], [9.247, 1.76, 13.508], [5.41, 4.424, 14.022], [3.793, 1.721, 16.144], [8.24, 6.837, 11.051], [4.601, 0.644, 14.296], [8.226, 5.884, 17.257]]}, "notes_on_the_results": {"known_limit": "Where our DFT code holds a lanthanide's 4f shell in the core, it uses pslibrary's PAW files with an added f projector. That projector was set by agreement with VASP, so a repeat in VASP isn't wholly independent. "}, "run_times": ["melt and quench of 2 cells with the learned potential PET-MAD, 64 runs (164 atoms): 3,044 to 5,144 s each on 4 vCPUs (AMD EPYC).", "r²SCAN relaxation in our DFT code, 128 runs (164 atoms): 127 to 1,263 s each on 16 vCPUs (AMD EPYC, Intel Xeon).", "HSE06 single point in our DFT code, 4 runs (164 atoms): 567 to 900 s each on 16 vCPUs (AMD EPYC)."]}